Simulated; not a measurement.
{"formula": "SrNiC", "space_group": "P4/nmm", "property": "band gap", "method": {"name": "HSE06, without phonons or spin–orbit coupling", "program": "dft", "known_error": "In our tests HSE06 closed several narrow gaps, of up to 0.3 eV, and an optical one of 0.75 eV. A zero can also be false where the real crystal has a lower symmetry."}, "values": {"band_gap_eV": 0.0}, "structure": {"origin_choice": 2, "cell": {"a": 3.472, "c": 8.769}, "sites": [["Sr", "2c", 0.25, 0.25, 0.287], ["Ni", "2a", 0.75, 0.25, 0], ["C", "2c", 0.25, 0.25, 0.8905]], "relaxed_in": "r²SCAN+rVV10", "starting_structure": "a guess, made by putting other elements into a known structure and scaling its cell"}, "ground_state": {"method": "r²SCAN+rVV10", "program": "dft", "energy_above_hull_meV_per_atom": 248, "band_gap_eV": 0.0, "magnetic_order": "none"}, "run_times": {"this_property": ["HSE06 single point with band energies (6 atoms, 128 k-points, bands at 5 k-points): 8 s on 16 vCPUs (AMD EPYC)."]}}